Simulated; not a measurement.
{"formula": "Ti2IrIn", "space_group": "P4/mmm", "property": "magnetic ordering temperature, exchange couplings and magnons", "method": {"name": "r²SCAN linear response, with a classical Monte Carlo", "program": "The DFT code and UppASD 6.0.2"}, "notes": ["The spins are turned slightly, with all the electrons free to relax, and the energy is mapped on E = −Σ J e·e over pairs of unit vectors, so a positive J favours parallel spins.", "The Curie–Weiss temperature is much rougher than an ordering temperature, and can have the wrong sign where couplings compete.", "A coupling's neighbours are the number of such pairs that an atom of its first site has, on average.", "The values leave out spin–orbit coupling.", "The remaining notes are on the crystal's structure and ground state.", "r²SCAN can give a metal moments that are too large, or that the real one lacks, and can choose the wrong order."], "caution": "Some of these results are doubtful; see the notes after them.", "structure": {"cell": {"a": 2.916, "c": 8.041}, "sites": [["Ti", "2g", 0, 0, 0.2143], ["Ir", "1c", 0.5, 0.5, 0], ["In", "1d", 0.5, 0.5, 0.5]], "relaxed_in": "r²SCAN", "starting_structure": "a calculated one from the Alexandria database"}, "values": {"neel_temperature_K": 252, "mean_field_temperature_K": 339, "curie_weiss_temperature_K": 176, "model_keeps_the_order": true, "magnon_bandwidth_meV": 501, "fastest_magnon_speed_km_per_s": 44, "mean_spins_with_what_they_induce_μB": {"Ti": 0.67}, "chief_couplings": [{"pair": "Ti–Ti", "distance_Å": 2.92, "neighbours": 4, "spins": "parallel", "J_meV": 19.1}, {"pair": "Ti–Ti", "distance_Å": 3.45, "neighbours": 1, "spins": "opposed", "J_meV": 0.02}, {"pair": "Ti–Ti", "distance_Å": 4.12, "neighbours": 4, "spins": "parallel", "J_meV": -2.6}, {"pair": "Ti–Ti", "distance_Å": 4.51, "neighbours": 4, "spins": "opposed", "J_meV": 0.7}, {"pair": "Ti–Ti", "distance_Å": 5.37, "neighbours": 4, "spins": "opposed", "J_meV": -1.1}, {"pair": "Ti–Ti", "distance_Å": 6.17, "neighbours": 4, "spins": "opposed", "J_meV": -2.1}, {"pair": "Ti–Ti", "distance_Å": 6.77, "neighbours": 4, "spins": "opposed", "J_meV": -1.1}, {"pair": "Ti–Ti", "distance_Å": 7.38, "neighbours": 8, "spins": "opposed", "J_meV": -1.1}]}, "ground_state": {"method": "r²SCAN", "program": "dft", "energy_above_hull_meV_per_atom": 25, "magnetic_order": "antiferromagnetic"}, "notes_on_the_results": {"notes": ["In this calculation it is a metal.", "All of one atom's couplings add up to: Ti +87.5 meV. In such a sum each counts as positive where it favours this order. The model fades them out between 12 and 24 Å, and each sum is of the faded ones, though the chief couplings are given whole. In the model, parallel spins lie 21 meV per spin above this order, with the structure held.", "In the model this order is stable against every small turn, so no spiral, canting or other order lies lower.", "Moments this small change their size as they turn, which the model leaves out, so the temperatures may be wrong by a factor of two or more.", "The magnons are from linear spin-wave theory without anisotropy. The higher magnons would be broadened by the electrons' spin flips. The model holds these small moments at a fixed size, so its magnons may be far off.", "The response is on a k-mesh of 1,350 points, with a smearing of 0.1 eV.", "A metal's distant couplings converge slowly. In our test on 142 metals of up to 16 atoms, by the force theorem, a k-mesh 1.5 times as fine, with the couplings faded out by 36 Å, changed the mean-field temperature by a median 1%. It changed those stiffnesses and magnon speeds that we would give as values by a median 3%, and one in ten by over 14%, and it reversed the order's stability against small turns in 9 of the metals."]}, "run_times": {"this_property": ["r²SCAN single point (4 atoms, 200 k-points, spin-polarised, light settings): 7 s on 4 vCPUs (AMD EPYC).", "r²SCAN single point with exchange couplings (4 atoms, 1,350 k-points, spin-polarised): 6.9 min on 8 vCPUs (Intel Xeon).", "UppASD, classical Heisenberg Monte Carlo temperature scan with the model's ground state and spin waves (2 spins and 1,690 couplings per cell, supercells of some thousands of spins): 6.3 min on 4 vCPUs (AMD EPYC).", "Together these used 81 vCPU-minutes."]}}